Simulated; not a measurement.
{"formula": "Pd2MnSb", "space_group": "Fm-3m", "property": "optical response and colour of a metal", "method": {"name": "r²SCAN", "program": "dft", "known_error": "In our tests on 21 metals, its reflectance near 633 nm missed the measured one by 4 percentage points in the median, but by 19 to 28 in copper, TiN and AuAl₂, and in an earlier test by 38 in VN."}, "notes": ["The spectrum is that of independent particles, without local fields or spin–orbit coupling. The free electrons' damping isn't calculated, but taken as 0.1 eV. The transitions between bands are smeared by 0.1 eV, and their lifetimes, which would smooth peaks and dips, are left out.", "A reflectance is a flat surface's at normal incidence, and the colour is that of its mirror reflection in daylight. They and ε are means over polarisations. The film is free-standing and has that mean ε, and the sunlight is AM1.5G. The sphere is far smaller than the wavelength, and a value for a range is a mean over photon energy. The dip is the lowest clear local minimum from 390 to 750 nm, and its place is only rough.", "These are the figures of the magnetic order that is given, and can change much with that order. The plasma energy and colour can be far off if the moments are false.", "The lowest plasmon is taken as the first energy at which ε₁ rises through zero with an ε₂ under 2, or under 5 if that zero is sharp. The strongest peak of energy loss can lie far higher. Over 8 eV ε₁ often grazes zero, so the plasmon can be many eV wide, and another zero could have counted. Its energy hasn't been tested against measurement.", "The remaining notes are on the crystal's structure and ground state.", "r²SCAN can give a metal moments that are too large, or that the real one lacks, and can choose the wrong order."], "structure": {"cell": {"a": 6.439}, "sites": [["Pd", "8c", 0.25, 0.25, 0.25], ["Mn", "4a", 0, 0, 0], ["Sb", "4b", 0.5, 0.5, 0.5]], "relaxed_in": "r²SCAN", "starting_structure": "a measured one from the Crystallography Open Database"}, "values": {"unscreened_plasma_energy_of_free_electrons_eV": 5.24, "lowest_plasmon_eV": 12.53, "interband_onset_eV": null, "reflectance_percent": {"450 nm": 45, "550 nm": 48, "633 nm": 44, "650 nm": 45}, "permittivity_at_633_nm": {"ε1": 2.2, "ε2": 13}, "dip_in_reflectance": {"wavelength_nm": 600, "reflectance_percent": 43}, "interband_ε2": {"0.5 eV": 56, "0.75 eV": 23, "1 eV": 14, "1.25 eV": 12, "1.5 eV": 12, "2 eV": 13, "3 eV": 12, "5 eV": 8.5}, "colour_CIELAB": {"L*": 74, "a*": -5, "b*": 1, "C*": 5}, "sunlight_absorbed_by_an_opaque_piece_percent": 45, "daylight_through_a_10_nm_film_percent": 29, "absorption_of_a_small_sphere_in_water_um2_per_um3": {"400 to 700 nm": 17, "700 to 1350 nm": 8.5}, "mean_interband_ε2_from_800_to_2500_nm": 20}, "ground_state": {"method": "r²SCAN", "program": "dft", "energy_above_hull_meV_per_atom": 40, "magnetic_order": "ferromagnetic"}, "notes_on_the_results": {"notes": ["The mean ε₁ first rises through zero at 1.44 eV, but with an ε₂ of 12 that is too damped to count as a plasmon. The lowest zero that is sharp, or has little loss, is the plasmon at 12.53 eV.", "Up to 8 eV, the mean ε₂ of the transitions between bands has local peaks of 57 at 0.5 eV, 17 at 2.3 eV and 12 at 4.4 eV. It is already over 1 at 0.3 eV, the lowest energy that is looked at, so no onset is given. A clear window, in which it stays under 1 just above the plasmon, is looked for only where the plasmon lies under 5 eV.", "Between 0.5 and 5 eV, a small sphere of it in water absorbs with its most prominent peak at 3.60 eV, where its cross-section for each volume is 38 μm² per μm³ and ε is 0.35 + 8.3i. By 5 eV that cross-section has risen further, to 57. The sphere's plasmon needs ε₁ near −3.5 and a small ε₂."]}, "run_times": {"this_property": ["r²SCAN single point with independent-particle optics (4 atoms, 15×15×15 k-mesh, 36 empty bands, spin-polarised): 2.5 min on 4 vCPUs (AMD EPYC)."]}}